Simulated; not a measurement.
{"formula": "Mo5Ge3", "space_group": "P6_3/mcm", "property": "the formation energy and the cohesive energy", "method": {"name": "the RPA on formation and cohesion, starting from the crystal as relaxed in r²SCAN", "program": "VASP 6.6.1", "as_run": ["VASP calculated the energy by the RPA, with exact exchange, on r²SCAN's orbitals, for the structure that r²SCAN relaxed, and moved no atom."], "by_quantity": ["formation energy, cohesive energy: RPA"], "in_general": "Exact exchange plus correlation in the random-phase approximation (RPA), on r²SCAN's orbitals, for the relaxed crystal, its elements and most free atoms, without vibrations. It takes metals and magnets. In our tests it missed 41 measured formation enthalpies by 0.05 eV per atom on average, and r²SCAN by 0.07. Twelve light insulators' cohesive energies were 0.1 to 0.4 eV per atom below the measurements in Goldzak et al. (2022). VASP gives the exchange and correlation energies. In a second check, our DFT code repeats them for the crystal and most elements, but no free atom. Our own scripts combine and extrapolate runs with several cutoffs, k-meshes, boxes and frozen cores.", "caveats": ["The error is judged from the changes with the k-mesh and from tests against a second program. The cohesive energy's error also has an allowance for the free atoms, which is largest, and partly a guess, for an open d shell. Both errors leave out the RPA's own error.", "The RPA's orbitals, r²SCAN's and not PBEsol's, were chosen here partly because they matched measured energies and volumes slightly better, in tests that may have included this crystal."]}, "notes": ["VASP calculated the energy by the RPA, with exact exchange, on r²SCAN's orbitals, for the structure that r²SCAN relaxed, and moved no atom.", "The exact exchange has a correction for the frozen outer core of Ge, from separate runs with and without those shells in the valence.", "The error is judged from the changes with the k-mesh and from tests against a second program. The cohesive energy's error also has an allowance for the free atoms, which is largest, and partly a guess, for an open d shell. Both errors leave out the RPA's own error. Between two forms of one formula the elements cancel, which usually leaves an error of 0.01 to 0.025 eV per atom. The calculations went as far as 24 k-points for Mo₅Ge₃, with reduced cutoffs on the finest mesh."], "values": {"formation_energy_by_the_RPA_in_eV_per_atom": -0.06, "cohesive_energy_by_the_RPA_in_eV_per_atom": 5.47}, "structure": {"cell": {"a": 7.419, "c": 5.108}, "sites": [["Mo", "4d", "1/3", "2/3", 0], ["Mo", "6g", 0.2321, 0, 0.25], ["Ge", "6g", 0.6061, 0, 0.25]], "relaxed_in": "r²SCAN", "starting_structure": "a calculated one from the Materials Project"}, "notes_on_the_results": {"notes": ["Formation energy by the RPA: −0.06 ± 0.04 eV per atom, from bcc Mo (space group Im-3m) and Ge (space group Fd-3m), whose energies were found beforehand. Solid Mo and Ge are as r²SCAN+rVV10 relaxed them.", "r²SCAN itself gives a formation energy of 0.006 eV per atom.", "Cohesive energy by the RPA: 5.47 ± 0.09 eV per atom, from free atoms, without zero-point motion. For comparison, it gives 6.34 for bcc Mo and 3.87 for Ge, in eV per atom.", "r²SCAN itself gives a cohesive energy of 4.97 eV per atom. On the same structure as the RPA, exact exchange alone gives −0.6 eV per atom, so that without correlation the crystal wouldn't be bound.", "Mo₅Ge₃ was run without spin, as is any gapless alloy with at most 0.5 μB on an atom and a net 0.15 per atom, and the error has no allowance for its moments."], "on_the_method": {"uncertainty_of_the_calculation": {"formation energy": "0.04 eV per atom", "cohesive energy": "0.09 eV per atom"}}}, "run_times": {"this_calculation": ["Choice of k-meshes: 1 s on 4 vCPUs (AMD EPYC).", "VASP, r²SCAN ground state (16 atoms, 12×12×12 k-mesh): 19 min on 16 vCPUs (Intel Xeon).", "VASP, RPA@r²SCAN total energy with its ground state (16 atoms, 2×2×2 k-mesh, 460 eV cutoff, all bands, 307 eV response cutoff): 6.1 h on 32 vCPUs (Intel Xeon).", "VASP, EXX@r²SCAN energy with its ground state, 2 runs (16 atoms, 12 k-points): 3.8 to 6.2 min each on 16 vCPUs.", "VASP, RPA@r²SCAN total energy at reduced cutoffs with its ground state, 3 runs (16 atoms, 380 eV cutoff, bands to 220 eV, 150 eV response cutoff): from 19 min (2×2×2 k-mesh) to 1.8 h (24 k-points) on 32 vCPUs (AMD EPYC), summing to 2.8 h.", "Together these used 295 vCPU-hours."]}}